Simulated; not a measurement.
{"material": "amorphous HfAl₂O₅", "defect": "Ta in place of Hf", "method": "These results are calculated by density functional theory, in the hybrid HSE06 unless a key names another functional. The film is modelled by 6 periodic cells, with no surface, which were chosen from 8 for a low energy and a wide gap. First the learned potential PET-MAD-S 1.6 quenched them from the melt at about 70 K/ps, with springs to keep hot anions from pairing. r²SCAN then aged each by keeping whichever of over 100 local disturbances lowered it, and r²SCAN+rVV10 relaxed it to zero stress. Plain r²SCAN then relaxed its atoms once more. Each site is a random Hf atom of a cell. The film only relaxes about the defect, and isn't melted or annealed with it, so an impurity that was there during growth may be bonded otherwise. Our plane-wave PAW DFT code relaxed each charge at fixed volume and spin, first in r²SCAN (500 eV) from distorted starts and from the neighbouring charges' structures, and then in HSE06 (450 eV) from the best of those, at the k-point (¼, ¼, ¼), with Γ too for the band edges. Spin–orbit coupling and zero-point motion are left out. Charged cells have Kumagai and Oba's correction, and vertical levels that of Gake et al., both in our own code, with the film's dielectric constants from perturbation theory in r²SCAN, at Γ in one to three of its cells.", "known_error": "In our tests, mostly on vacancies, H and main-group guests in oxides and nitrides, a site's thermodynamic level in HSE06 moved by 0.05 eV in VASP at the same structures (root mean square), by 0.2 in a cell four times as large, and by 0.2 with 60% more starts, which moved a mean of six sites by 0.1. Most hardly moved, and a few by 1 eV or more. Those starts moved HSE06's vertical levels by 0.4 eV, and formation energies in both HSE06 and r²SCAN by 0.2, apart from two sites in Si₃N₄. Where we compared them, HSE06's gaps of such cells lay from about 1.5 eV under measured ones (SiO₂ and AlN) to about 1 over (Nb₂O₅), so whether a level near an edge is in a real film's gap isn't settled.", "check_against_measurements": "In HSE06, eleven vertical levels in amorphous oxides were 0.9 eV from measured absorption, photoemission and detrapping energies (root mean square), which misses our bar of 0.6, though an absorption also has the attraction that these leave out. The error in a change was 1.2 eV, against 2.1 for predicting none. HSE06's thermodynamic levels in two silicate glasses failed against redox potentials in melts: under 80% of pairs were in order, and changes were worse than predicting none. A melt compensates each charge and these cells don't, and the errors follow the defect's charge, by about 1 eV for each unit.", "definitions": "A level is the Fermi level at which two relaxed charges are equal in energy, whatever barrier lies between them. A vertical level keeps the atoms of its first charge, and has no attraction between electron and hole. Each method's edges are its own highest filled and lowest empty levels of the same cell with nothing added. They can be tail states, and they and the film's own traps can lie on the miscoordinated atoms that a fast quench leaves. U is the level at which a charge gains an electron less that at which it loses one. It is given only at sites where every carrier is on or beside the defect, and the spin on the Ta changes in both steps with no bond between anions made or broken, so its mean needn't be the difference of the mean levels. A carrier counts as spread if under about half of it lies in a sphere of 15 atoms' volume. So small a cell can't hold a shallow, hydrogen-like state. A state with no unpaired electron is spin-restricted. Each method has its own state of each charge, which is the lowest that it found, except that one with a spread carrier has to be 0.7 eV lower to count, and one with a carrier trapped elsewhere 0.5 eV. Charges that weren't tried can be lower, as the film itself can trap further carriers. A bond is any contact within 0.45 Å of the covalent radii's sum that no third atom bridges at over 80°. Formation energies have the Fermi level at the method's own valence edge, and exchange atoms with bcc Ta and hcp Hf. They leave out what the glass itself gained, where undoing the defect shows a gain. If the Ta held all the change, its formal valence would be the charge plus 4. An atom's spin or share is that in its Voronoi cell.", "charges_tried": ["+1", "0", "−1"], "site": "5 of 6", "place_angstrom": [8.8, 5.41, 2.33], "bonds_of_the_Hf_that_was_there_in_r2scan": "O at 1.89, O at 2.01, O at 2.02, O at 2.05, O at 2.14 Å", "the_host_cells_atoms_by_number_of_bonds_in_r2scan": {"Al": {"4": 15, "5": 12, "6": 1}, "Hf": {"5": 1, "6": 10, "7": 3}, "O": {"2": 6, "3": 56, "4": 8}}, "structure_before_relaxing_made_from_the_r2scan_host": {"lattice_angstrom": [[10.618, 0.159, -0.004], [0.159, 11.308, 0.23], [-0.005, 0.229, 10.898]], "positions_angstrom": {"Al1": [0.99, 9.96, 5.15], "Al2": [2.52, 11.26, 3.13], "Al3": [4.6, 9.72, 4.42], "Al4": [9.24, 10.96, 9.61], "Al5": [4.25, 2.27, 3.97], "Al6": [3.45, 5.4, 7.94], "Al7": [0.37, 10.29, 1.71], "Al8": [7.95, 9.86, 1.03], "Al9": [1.33, 5.86, 6.26], "Al10": [2.02, 4.98, 10.68], "Al11": [8.77, 0.58, 6.3], "Al12": [4.76, 6.37, 10.6], "Al13": [8.96, 1.45, 0.62], "Al14": [5.3, 5.09, 2.77], "Al15": [1.32, 0.73, 10.4], "Al16": [6.18, 1.04, 2.01], "Al17": [0.28, 8.64, 10.12], "Al18": [4.34, 3.21, 1.13], "Al19": [1.11, 1.17, 5.49], "Al20": [1.08, 3.37, 8.15], "Al21": [9.32, 8.65, 3.55], "Al22": [3.36, 9.65, 9.55], "Al23": [10.14, 5.83, 8.77], "Al24": [3.46, 7.29, 4.1], "Al25": [6.49, 0.38, 4.96], "Al26": [2.28, 7.64, 0.85], "Al27": [2.99, 8.5, 6.92], "Al28": [2.62, 1.19, 8.22], "Hf29": [7.99, 7.47, 10.2], "Hf30": [9.93, 8.75, 7.07], "Hf31": [6.82, 5.94, 7.63], "Hf32": [9.13, 1.92, 3.62], "Hf33": [6.51, 9.34, 7.4], "Hf34": [1.32, 2.82, 2.35], "Hf35": [6.52, 7.05, 4.59], "Hf36": [5.72, 0.67, 9.84], "Hf37": [5.57, 2.73, 7.17], "Hf38": [8.48, 2.88, 8.6], "Hf39": [5.12, 9.12, 1.51], "Hf40": [1.18, 5.87, 3.1], "Hf41": [9.1, 4.32, 5.71], "O42": [9.84, 7.03, 2.91], "O43": [-0.4, 8.75, 5.03], "O44": [10.76, 5.18, 5.09], "O45": [4.16, 9.29, 8.01], "O46": [4.97, 4.94, 0.99], "O47": [6.89, 5.74, 3.03], "O48": [3.45, 5.52, 9.72], "O49": [10.42, 11.64, 10.9], "O50": [6.49, 10.65, 1.79], "O51": [8.18, 5.79, 0.59], "O52": [8.33, 10.14, 6.82], "O53": [2.52, 7.51, 2.63], "O54": [5.89, 7.5, 6.52], "O55": [1.64, 2.17, 9.41], "O56": [6.76, 1.24, 6.45], "O57": [10.59, 6.75, 7.27], "O58": [5.05, 4.78, 7.62], "O59": [10.23, 1.65, 1.87], "O60": [4.64, 5.96, 4.13], "O61": [2.31, 4.28, 3.22], "O62": [3.49, 8.68, 5.24], "O63": [6.07, 6.77, 9.51], "O64": [2.81, 6.82, 7.22], "O65": [4.97, 3.37, 2.82], "O66": [10.62, 11.42, 5.97], "O67": [7.7, 8.43, 4.06], "O68": [5.77, 10.23, 5.6], "O69": [8.99, 0.97, 8.14], "O70": [7.84, 5.96, 5.76], "O71": [7.95, 7.96, 8.06], "O72": [8.13, 0.37, 4.42], "O73": [9.1, 2.97, 10.39], "O74": [4.14, 7.57, 0.55], "O75": [10.39, 9.83, 8.73], "O76": [0.83, 8.78, 0.91], "O77": [2.26, -0.05, 4.84], "O78": [2.14, 8.4, 9.92], "O79": [8.38, 5.52, 8.87], "O80": [8.55, 3.84, 3.77], "O81": [9.14, 2.3, 5.74], "O82": [1.06, 10.2, 3.36], "O83": [5.16, 8.28, 3.45], "O84": [6.88, 8.38, 0.8], "O85": [0.81, 4.68, 9.48], "O86": [9.29, 9.92, 2.24], "O87": [1.63, 1.9, 6.98], "O88": [1.64, 6.0, 0.91], "O89": [4.33, 1.43, 8.38], "O90": [7.76, 1.75, 1.97], "O91": [5.18, 1.71, 0.68], "O92": [10.57, 4.48, 2.12], "O93": [4.48, 10.43, 10.74], "O94": [1.75, 0.12, 1.15], "O95": [4.0, 10.35, 2.89], "O96": [7.82, 0.41, 10.65], "O97": [10.08, 7.26, 9.83], "O98": [0.55, 2.11, 4.11], "O99": [2.31, 11.07, 9.36], "O100": [10.04, 3.94, 7.63], "O101": [2.12, 4.47, 7.22], "O102": [8.93, 9.39, 10.57], "O103": [7.35, 3.9, 7.08], "O104": [2.63, 3.32, 0.68], "O105": [5.53, 1.03, 3.66], "O106": [4.38, 2.61, 5.63], "O107": [2.01, 6.57, 4.81], "O108": [2.95, 1.66, 2.95], "O109": [6.58, 10.49, 9.0], "O110": [6.56, 2.34, 9.05], "O111": [1.36, 9.09, 6.71], "Ta112": [8.8, 5.41, 2.33]}}, "gap_in_hse06_ev": 5.74, "gap_in_r2scan_ev": 4.64, "levels": [{"charges": "+1/0", "above_valence_edge_in_hse06_ev": 4.49, "below_conduction_edge_in_hse06_ev": 1.25, "above_valence_edge_in_r2scan_ev": 3.7}, {"charges": "0/−1", "above_valence_edge_in_hse06_ev": 5.1, "below_conduction_edge_in_hse06_ev": 0.64, "above_valence_edge_in_r2scan_ev": 4.23}], "vertical_levels": [{"from_charge": "+1", "to_charge": "0", "above_valence_edge_in_hse06_ev": 5.81, "below_conduction_edge_in_hse06_ev": -0.07, "notes_on_hse06": ["Here it lies within the conduction band."]}, {"from_charge": "0", "to_charge": "+1", "above_valence_edge_in_hse06_ev": 3.14, "below_conduction_edge_in_hse06_ev": 2.6}, {"from_charge": "−1", "to_charge": "0", "above_valence_edge_in_hse06_ev": 3.75, "below_conduction_edge_in_hse06_ev": 1.99}], "u_by_charge_in_hse06_ev": {"0": 0.61}, "states_in_hse06": [{"charge": "+1", "unpaired_electrons": 0, "lowest_of_the_charges_tried_at_fermi_levels": "below 4.49 eV", "formation_energy_in_r2scan_ev": -0.7, "correction_included_in_hse06_ev": 0.07, "bonds_of_the_added_Ta": "O at 1.80, O at 1.90, O at 1.91, O at 1.99, O at 2.06 Å", "unpaired_electrons_tried_in_either_method": [0], "starts": {"HSE06": 1, "r²SCAN": 7}, "largest_force_ev_per_angstrom": 0.024, "relaxed_positions_of_atoms_that_moved_over_0.15_angstrom": {"O51": [8.29, 5.75, 0.69]}}, {"charge": "0", "unpaired_electrons": 1, "carriers": "on or beside the defect", "lowest_of_the_charges_tried_at_fermi_levels": "above 4.49 eV and below 5.10 eV", "formation_energy_in_r2scan_ev": 3.0, "bonds_of_the_added_Ta": "O at 1.84, O at 2.01, O at 2.02, O at 2.02, O at 2.05 Å", "atoms_with_most_spin": [{"atom": "Ta112", "spin": 0.65}], "unpaired_electrons_tried_in_either_method": [1], "starts": {"HSE06": 1, "r²SCAN": 7}, "largest_force_ev_per_angstrom": 0.026, "relaxed_positions_of_atoms_that_moved_over_0.15_angstrom": {"O51": [8.22, 5.91, 0.76]}}, {"charge": "−1", "unpaired_electrons": 0, "carriers": "on or beside the defect", "lowest_of_the_charges_tried_at_fermi_levels": "above 5.10 eV", "formation_energy_in_r2scan_ev": 7.23, "correction_included_in_hse06_ev": 0.21, "bonds_of_the_added_Ta": "O at 1.86, O at 1.99, O at 2.05, O at 2.06, O at 2.07 Å", "other_minima": [{"uncorrected_energy_over_this_in_hse06_ev": 0.44, "unpaired_electrons": 2}], "unpaired_electrons_tried_in_either_method": [0, 2], "starts": {"HSE06": 2, "r²SCAN": 10}, "largest_force_ev_per_angstrom": 0.019, "relaxed_positions_of_atoms_that_moved_over_0.15_angstrom": {"Al3": [4.72, 9.6, 4.38], "Al14": [5.13, 5.01, 2.76], "Hf35": [6.78, 6.89, 4.42], "O42": [9.99, 7.1, 2.86], "O46": [4.8, 4.88, 0.98], "O47": [6.76, 5.57, 2.83], "O51": [8.3, 6.04, 0.83], "O70": [7.91, 5.99, 5.92], "O92": [10.55, 4.55, 2.33], "Ta112": [8.73, 5.5, 2.55]}}]}